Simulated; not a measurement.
{"formula": "BaTi5O11", "space_group": "P2_1/c", "property": "point defect", "of": {"defect": "Cl on O's site", "site": ["O", "4e", 0.2991, 0.5909, 0.2281]}, "method": {"name": "DD-RSH-CAM supercell at one k-point, with the atoms relaxed from where r²SCAN left them after a search in PBEsol, and corrected for its size, with r²SCAN's changes of energy in a larger supercell of 272 atoms", "program": "VASP 6.6.1, with our DFT code for the band gap and the permittivities, and pydefect 0.10.1 for the correction", "known_error": "Seventeen donors' levels were 0.19 eV from measured ones on average, but the six deeper than 0.1 eV were 0.4 off and the worst 1.7; those tests had no larger supercell and no relaxation in the hybrid."}, "notes": ["Only the nearest neighbours are listed, so longer bonds may be left out. An element's sites are numbered in the order in which the structure lists them.", "The remaining notes are on the crystal's structure and ground state.", "In a wide-gap oxide of Ti, V, Nb, Ta, Mo or W, the gap in r²SCAN is typically 0 to 15% below the measured edge of absorption, by our tests."], "caution": "Some of these results are doubtful; see the notes after them.", "structure": {"cell": {"a": 7.545, "b": 14.091, "c": 9.939, "beta": 130.28}, "sites": [["Ba", "4e", 0.0344, 0.0823, 0.2346], ["Ti", "4e", 0.0239, 0.661, 0.6559], ["Ti", "4e", 0.2395, 0.1758, 0.6894], ["Ti", "4e", 0.295, 0.6611, 0.0512], ["Ti", "4e", 0.4764, 0.5095, 0.7314], ["Ti", "4e", 0.4906, 0.1743, 0.07], ["O", "4e", 0.0195, 0.6037, 0.84], ["O", "4e", 0.0123, 0.7477, 0.0063], ["O", "4e", 0.2114, 0.5716, 0.6713], ["O", "4e", 0.2346, 0.2394, 0.8709], ["O", "4e", 0.2474, 0.0871, 0.0254], ["O", "4e", 0.2666, 0.7412, 0.8749], ["O", "4e", 0.2809, 0.0833, 0.5835], ["O", "4e", 0.2991, 0.5909, 0.2281], ["O", "4e", 0.4799, 0.2412, 0.2428], ["O", "4e", 0.4988, 0.0979, 0.9119], ["O", "4e", 0.5063, 0.5745, 0.1065]], "relaxed_in": "r²SCAN", "starting_structure": "a measured one from the Crystallography Open Database"}, "values": {"host_band_gap_eV": 5.53, "stable_charges": null, "transition_levels": [{"charges": "+1/0", "above_valence_band_eV": null, "below_conduction_band_eV": null}]}, "ground_state": {"method": "r²SCAN", "program": "our DFT code", "energy_above_hull_meV_per_atom": 1, "magnetic_order": "none"}, "notes_on_the_results": {"notes": ["Charges from +1 to −1 were calculated, in a supercell of 136 atoms whose images lie 9.9 Å apart. There, at one mean-value k-point, away from Γ, VASP relaxed 34 defect structures with PBEsol, and then, with r²SCAN, the best at each charge that the defect held. A relaxation stops, often at its first step in the second functional, once it is predicted to gain under 4 meV more in the first or 8 meV in the second, and that gain is counted. One that runs out of steps may have up to 50 meV left. The size correction (after Kumagai and Oba) uses a static permittivity of 41 to 60 by axis. Each of three sites of O had its own search through the charges. The numbers here are for the site O8, on which the defect costs least in r²SCAN, to within 0.05 eV, at a charge of 0. Of the eleven sites that O has, only three were calculated.", "VASP then relaxed the perfect cell and two of the defect's structures in DD-RSH-CAM, on the same lattice. The perfect cell's atoms moved by up to 0.11 Å, which gained 0.82 eV, and the defect's structures were given the same moves beforehand. The valence-band top is the perfect cell's highest level, moved by r²SCAN's step from its k-point to the true top. The gap of 5.53 eV is DD-RSH-CAM's by our DFT code on r²SCAN's structure, plus the 0.17 eV by which relaxing widened it at the cell's k-point. DD-RSH-CAM's share of exact exchange falls from 100% at short range to 18% at long range, which is the inverse of the crystal's electronic permittivity, and is half way between at 0.3 Å. Where a band edge is made of d levels whose shell isn't full, DD-RSH-CAM's gap can be far too wide: by 1 to 3 eV in the monoxides from MnO to NiO (Liu et al., 2020, J. Phys.: Condens. Matter 32, 015502). In our tests it is 0.7 eV too wide in TiO₂, whose shell is empty, and in LiCoO₂, whose cobalt has no moment, it is 6.5 eV where HSE06 gives 4.2.", "The study in r²SCAN has these doubts. An electron traps itself beside it by 0.46 eV, and in the perfect crystal by 0.36 eV, so the defect hardly binds it, and the energy and levels at a charge of 0 aren't counted. The hybrid started only from its structures, so a level beside a charge of 0 isn't settled here either.", "With r²SCAN, VASP also relaxed the states that are stable or nearly so in a larger supercell, of 272 atoms whose images lie 15.3 Å apart, and corrected them likewise. That changed their energies by −0.05 eV at +1 and −0.05 eV at 0. DD-RSH-CAM wasn't run in that cell, and its energies at those charges are given the same changes.", "As the Fermi level rises through the gap, the defect's charge seems to go from +1 to 0. (+1/0) isn't settled, and came out 4.02 eV above the valence-band top and 1.51 eV below the conduction-band bottom. No negative state was found to be stable in the gap (but no starting structure put a second electron into the first one's distortion).", "Counting from the valence-band top, the study from r²SCAN's energies, in HSE06's gap of 4.3 eV, has (+1/0) at 3.83 eV. That puts (+1/0) 0.46 eV below HSE06's conduction-band bottom. That study's energy at a charge of 0 isn't plain r²SCAN's, whose self-interaction tends to spread a carrier. The trapped electron's energy is taken from its orbital, as calculated in the same structure without that carrier. Not all of that study's levels are settled.", "At a charge of +1, it has 3 Ti at 2.46 Å, 8 O at 2.76 to 2.99 Å and 1 Ba at 2.83 Å, where O had 3 Ti at 1.92 to 2.05 Å, 7 O at 2.48 to 2.99 Å and 1 Ba at 2.77 Å, and lies 0.5 Å off the site. At a charge of 0, with one unpaired electron and 95% of the atoms' spin on one Ti, it has 3 Ti at 2.46 to 2.49 Å, 7 O at 2.78 to 2.98 Å and 1 Ba at 2.82 Å, where O had 3 Ti at 1.92 to 2.05 Å, 5 O at 2.48 to 2.99 Å and 1 Ba at 2.77 Å, and lies 0.6 Å off the site.", "The defect's own relaxation in DD-RSH-CAM gained 0.07 eV at +1 and 0.52 eV at 0. With self-interaction taken out, the study in r²SCAN traps an electron 0.46 eV from the conduction-band bottom, at a charge of 0. Methods can differ by half an eV or more on such a carrier, even on one structure.", "The following capture's numbers are only for information, and aren't settled, since its level isn't. At a charge of 0 the defect can capture a hole from the valence-band top, which frees 4.02 eV. The atoms then move, by 1.5 amu^½ Å in mass-weighted distance, and give 1.15 eV to phonons, so the emission peaks at 2.86 eV. Of that relaxation, 0.24 eV is the correction for the cell's size, mostly for the ions' polarisation beyond it. The motion and its forces are only those within the cell. By the forces that set off that motion, the phonons' mean energy is 88 meV, and so the Huang–Rhys factor is 13. That makes the band 0.75 eV wide at half its height in the cold, and 0.77 eV at 300 K. The two states' parabolas cross 1.8 eV up, which is the classical barrier to capture without light. Any error in DD-RSH-CAM's gap passes into these energies.", "At a charge of −1 the extra electrons spread widely from each of the search's usual starting structures that settled in PBEsol, whose conduction band lies too low. So four distorted starting structures were relaxed again at a k-point where that band lies 0.13 eV higher. None gave a settled structure with those electrons localised in the gap. A DX centre isn't ruled out.", "The levels on the other sites are only for information, and are from r²SCAN's energies in the first supercell, counted from HSE06's valence-band top. On O3 it costs 0.06 eV more in mid-gap, and has (+1/0) at 3.69 eV. On O9 it costs 0.38 eV more in mid-gap, and has (+1/0) at 3.79 eV."]}, "run_times": {"this_property": ["Our DFT code, r²SCAN DFPT permittivity and Born charges with their ground state (68 atoms, 12 k-points, further k-points of its own for the field's response): 90 s on 16 vCPUs (AMD EPYC).", "Our DFT code, RPA@r²SCAN dielectric matrix at one q-point with its ground state (68 atoms, 1 k-point, 3,363 empty bands, 100 eV screening cutoff): 3.6 min on 16 vCPUs (AMD EPYC).", "Our DFT code, DD-RSH-CAM single point (68 atoms, 8 k-points): 6.4 min on 32 vCPUs (Intel Xeon).", "Our DFT code, DD-RSH-CAM's screened stand-in single point with band energies (68 atoms, 8 k-points, bands at 4 k-points): 10 min on 32 vCPUs (AMD EPYC).", "Our DFT code, r²SCAN single point (68 atoms, 12 k-points): 27 s on 4 vCPUs (Intel Xeon 6975P-C).", "Our DFT code, HSE06 single point with band energies (68 atoms, 8 k-points, bands at 4 k-points): 9.8 min on 32 vCPUs (Intel Xeon).", "Our DFT code, r²SCAN single point with band energies (68 atoms, 24 k-points, bands at 4 k-points): 56 s on 4 vCPUs (AMD EPYC 9R45).", "Our DFT code, r²SCAN DFPT Γ-point phonons, permittivity and Born charges with their ground state (68 atoms, 12 k-points, further k-points of its own for the field's response): 8.8 min on 16 vCPUs (AMD EPYC).", "pydefect, finite-size charge corrections, 57 runs: 2 to 11 s each on 4 vCPUs, summing to 3.9 min.", "Its runs, timed or not, include those on the perfect crystal, and the semilocal search for the defect's structures."]}}